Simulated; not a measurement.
{"formula": "MnAuTe2", "space_group": "R-3m", "property": "magnetic ground state among collinear orders", "method": {"name": "r²SCAN+rVV10", "program": "dft", "known_error": "On metals of V to Ni other than oxides and halides in our tests, it told rightly whether a magnet has a net moment or is an antiferromagnet in 82 of 96, made strong magnets' net moments 14% too large on average, and gave moments to 13 of 22 that have no magnetic order. Its competing phases and elements may have used any of our builds. Put on one zero, their energies agreed within 0.13 meV per atom in nine of ten, but about one magnetic run in fifty ended in another state."}, "notes": ["The moments are spins alone, and a site's is that within a sphere whose radius is about 0.4 of its atom's shortest bond.", "The values with spin–orbit coupling rest on a further run, with no atom moved and the spins started along c. All the others leave it out.", "Plain r²SCAN's moments in the antiferromagnetic metals that we tested were about right where the measured ones are large, but 1 to 2 μB too high where those are about 2 μB or less. Plain r²SCAN also gives moments, small or large, to many metals that have no magnetic order."], "caution": "Some of these results are doubtful; see the notes after them.", "values": {"magnetic_order": "antiferromagnetic", "kind_of_order_is_decided_in_this_method": true, "net_moment_μB_per_formula_unit": 0.0, "site_moments_μB": {"Mn": [4.06, -4.06], "Te": [0.1, -0.1]}, "with_spin_orbit": {"sizes_of_spin_moments_μB": {"Mn": 4.07}}, "without_it_on_the_same_k_points": {"sizes_of_spin_moments_μB": {"Mn": 4.06}}, "list_of_orders": [{"order": "the ground state's order (spins opposed in none of the Mn–Mn pairs at 4.01 Å, none at 6.94 Å and all at 8.49 Å)", "energy_meV_per_magnetic_atom": -14.6}, {"order": "parallel spins", "energy_meV_per_magnetic_atom": 0}, {"order": "spins opposed in 2/3 of the Mn–Mn pairs at 4.01 Å, 2/3 at 6.94 Å and 1/3 at 8.49 Å", "energy_meV_per_magnetic_atom": 77}, {"order": "spins opposed in 2/3 of the Mn–Mn pairs at 4.01 Å, 2/3 at 6.94 Å and 2/3 at 8.49 Å", "energy_meV_per_magnetic_atom": 93}]}, "structure": {"cell": {"a": 4.003, "c": 24.509}, "sites": [["Mn", "3a", 0, 0, 0], ["Au", "3b", 0, 0, 0.5], ["Te", "6c", 0, 0, 0.3953]], "relaxed_in": "r²SCAN+rVV10", "starting_structure": "a calculated one from the Alexandria database"}, "ground_state": {"method": "r²SCAN+rVV10", "program": "dft", "energy_above_hull_meV_per_atom": 116}, "notes_on_the_results": {"notes": ["By their coarse meshes of k-points, the list's energies can be several meV off.", "Spins are parallel out to 8.01 Å, and opposed in all of the Mn–Mn pairs at 8.49 Å and in all at 9.39 Å. The spins form alternating (001) layers, 8.2 Å apart.", "This is the lowest state found from five collinear starts. The list's distances and energies, per Mn, are from rougher runs with fewer k-points, on the structure relaxed from parallel spins. With the two compared states relaxed and with the full k-points, this state lies 18.1 meV per Mn below parallel spins. The list leaves out further states, from +103 up."]}}